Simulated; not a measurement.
{"formula": "La4FeAg", "space_group": "C2/c", "property": "Bader charges", "method": {"name": "r²SCAN, with Bader's analysis of the density", "program": "our DFT code", "known_error": "In our tests on over 100 crystals, our DFT code's and VASP's mean charges of an element differed by 0.01 e in the median, and by about 0.3 e at most, in perchlorates, where our DFT code's match a calculation with all the electrons."}, "notes": ["Sites are numbered by element in the order of the structure's list, and are given only where an element's atoms differ by 0.05 e or more.", "A Bader charge is not an oxidation state: in a salt it's usually smaller, and in an alloy it also counts how the atoms share the space.", "Our own script averages the atoms' charges, and gives any maximum of the density on a bond between two like atoms of a non-metal or metalloid to those atoms.", "Electrons between the atoms, as in an electride, count as an atom's unless the density has a maximum there.", "The remaining notes are on the crystal's structure and ground state.", "r²SCAN puts the magnetic metals Cr, Fe and Co too low in energy beside many of their compounds, so one that has been made can seem unstable, most of all where that element is among its competing phases.", "r²SCAN can give a metal moments that are too large, or that the real one lacks, and can choose the wrong order."], "structure": {"cell": {"a": 8.787, "b": 13.096, "c": 6.544, "beta": 105.48}, "sites": [["La", "8f", 0.1024, 0.1704, 0.0388], ["La", "8f", 0.2074, 0.4203, 0.4098], ["Fe", "4e", 0, 0.9993, 0.25], ["Ag", "4e", 0, 0.6277, 0.25]], "relaxed_in": "r²SCAN", "starting_structure": "a calculated one from the Alexandria database"}, "values": {"mean_charges_e": {"La": 0.74, "Fe": -1.38, "Ag": -1.59}, "charges_of_unlike_sites_e": {"La1": 0.62, "La2": 0.87}, "mean_basin_volumes_Å3": {"La": 30.3, "Fe": 23.9, "Ag": 36.2}}, "ground_state": {"method": "r²SCAN", "program": "our DFT code", "energy_above_hull_meV_per_atom": 84, "magnetic_order": "ferromagnetic"}, "run_times": {"this_property": ["Our DFT code, r²SCAN single point with Bader charges (12 atoms, 320 k-points, spin-polarised): 2.1 min on 16 vCPUs (AMD EPYC)."]}}